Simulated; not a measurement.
{"series": "Sn adatoms at steps of Pd", "what_changes": "the step", "about": "These values are gathered from the members' own records, and the series may have further members that aren't given here. A pair of members is compared in the methods that have both. The methods disagree on it if two put it in opposite orders, each by more than any stated margin, and it's otherwise too close to tell if one is within that margin. Signs are counted likewise. A percentage is null where the mean size is within the margin. Agreement between methods doesn't show that they're right.", "quantities": [{"quantity": "barrier for hopping along the step's foot, in eV", "methods_and_checks": ["Plane-wave PAW in the DFT code. Sites and paths were searched on a learned potential that was corrected to each member's first method, and were converged in every semilocal one, while any hybrid's values are single points. The steps lie only four to six rows apart, and wider terraces weren't tried. That, the slab's thinness and its k-mesh can each move a small value by a large part of itself. A barrier for hopping is the highest saddle on the lowest route that was found from the adatom's lowest site to a copy of it, less that site's energy. Against 5 measured barriers along steps, r²SCAN+rVV10's median error is 35% (0.27 eV), and against 10 measured Ehrlich–Schwoebel barriers it is 0.15 eV (120% of their mean size), with 0.68 eV the worst. PBEsol's are 39% and 136%, and RPBE's 30% and 98%. Always guessing the median measured value would err by 18% and 0.05 eV (44%), so both miss our marks. It was noticed afterwards that one measured descent probably counts from a trap at the step's brink. Counted so, r²SCAN+rVV10's median error falls to 0.10 eV (85%), which still misses. Real steps have kinks, at which descent can be easier."], "members": [{"member": "a B step (with a triangular microfacet) of Pd(111)", "note": "Its own record lists a doubt.", "PBEsol": 0.463, "r²SCAN+rVV10": 0.475, "RPBE": 0.384}, {"member": "a close-packed step of Pd(100)", "note": "Its own record lists a doubt.", "PBEsol": 0.491, "r²SCAN+rVV10": 0.498, "RPBE": 0.429}, {"member": "an A step (with a square microfacet) of Pd(111)", "note": "Its own record lists a doubt.", "PBEsol": 0.421, "r²SCAN+rVV10": 0.387, "RPBE": 0.359}], "agreement": {"margin": 0.02, "all methods": {"on_each_member's_sign": {"agree": 3, "disagree": 0}, "on_each_pair's_order": {"agree": 3, "disagree": 0}}, "r²SCAN+rVV10 against PBEsol": {"on_each_member's_sign": {"agree": 3, "disagree": 0}, "on_each_pair's_order": {"agree": 3, "disagree": 0}, "mean_difference": -0.005, "mean_absolute_difference_as_percent_of_the_mean_size": 3.9, "mean_absolute_difference_in_changes_between_members_as_percent_of_their_mean_size": 65.7}, "RPBE against PBEsol": {"on_each_member's_sign": {"agree": 3, "disagree": 0}, "on_each_pair's_order": {"agree": 3, "disagree": 0}, "mean_difference": -0.0677, "mean_absolute_difference_as_percent_of_the_mean_size": 14.8, "mean_absolute_difference_in_changes_between_members_as_percent_of_their_mean_size": 24.3}}}, {"quantity": "Ehrlich–Schwoebel barrier, by a hop, in eV", "methods_and_checks": ["Plane-wave PAW in the DFT code. Sites and paths were searched on a learned potential that was corrected to each member's first method, and were converged in every semilocal one, while any hybrid's values are single points. The steps lie only four to six rows apart, and wider terraces weren't tried. That, the slab's thinness and its k-mesh can each move a small value by a large part of itself. An Ehrlich–Schwoebel barrier is the descent's saddle less that of the terrace's hop. Against 5 measured barriers along steps, r²SCAN+rVV10's median error is 35% (0.27 eV), and against 10 measured Ehrlich–Schwoebel barriers it is 0.15 eV (120% of their mean size), with 0.68 eV the worst. PBEsol's are 39% and 136%, and RPBE's 30% and 98%. Always guessing the median measured value would err by 18% and 0.05 eV (44%), so both miss our marks. It was noticed afterwards that one measured descent probably counts from a trap at the step's brink. Counted so, r²SCAN+rVV10's median error falls to 0.10 eV (85%), which still misses. Real steps have kinks, at which descent can be easier."], "members": [{"member": "a B step (with a triangular microfacet) of Pd(111)", "note": "Its own record lists a doubt.", "PBEsol": 0.62, "r²SCAN+rVV10": 0.657, "RPBE": 0.534}, {"member": "a close-packed step of Pd(100)", "note": "Its own record lists a doubt.", "PBEsol": 0.354, "r²SCAN+rVV10": 0.408, "RPBE": 0.291}, {"member": "an A step (with a square microfacet) of Pd(111)", "note": "Its own record lists a doubt.", "PBEsol": 0.635, "r²SCAN+rVV10": 0.68, "RPBE": 0.555}], "agreement": {"margin": 0.02, "all methods": {"on_each_member's_sign": {"agree": 3, "disagree": 0}, "on_each_pair's_order": {"agree": 2, "disagree": 0, "too_close_to_tell": 1}}, "r²SCAN+rVV10 against PBEsol": {"on_each_member's_sign": {"agree": 3, "disagree": 0}, "on_each_pair's_order": {"agree": 2, "disagree": 0, "too_close_to_tell": 1}, "mean_difference": 0.0453, "mean_absolute_difference_as_percent_of_the_mean_size": 8.5, "mean_absolute_difference_in_changes_between_members_as_percent_of_their_mean_size": 6.0}, "RPBE against PBEsol": {"on_each_member's_sign": {"agree": 3, "disagree": 0}, "on_each_pair's_order": {"agree": 2, "disagree": 0, "too_close_to_tell": 1}, "mean_difference": -0.0763, "mean_absolute_difference_as_percent_of_the_mean_size": 14.2, "mean_absolute_difference_in_changes_between_members_as_percent_of_their_mean_size": 8.2}}}, {"quantity": "Ehrlich–Schwoebel barrier, by exchange, in eV", "methods_and_checks": ["Plane-wave PAW in the DFT code. Sites and paths were searched on a learned potential that was corrected to each member's first method, and were converged in every semilocal one, while any hybrid's values are single points. The steps lie only four to six rows apart, and wider terraces weren't tried. That, the slab's thinness and its k-mesh can each move a small value by a large part of itself. An Ehrlich–Schwoebel barrier is the descent's saddle less that of the terrace's hop. Against 5 measured barriers along steps, r²SCAN+rVV10's median error is 35% (0.27 eV), and against 10 measured Ehrlich–Schwoebel barriers it is 0.15 eV (120% of their mean size), with 0.68 eV the worst. PBEsol's are 39% and 136%, and RPBE's 30% and 98%. Always guessing the median measured value would err by 18% and 0.05 eV (44%), so both miss our marks. It was noticed afterwards that one measured descent probably counts from a trap at the step's brink. Counted so, r²SCAN+rVV10's median error falls to 0.10 eV (85%), which still misses. Real steps have kinks, at which descent can be easier."], "members": [{"member": "a B step (with a triangular microfacet) of Pd(111)", "note": "Its own record lists a doubt.", "PBEsol": 0.177, "r²SCAN+rVV10": 0.157, "RPBE": 0.134}, {"member": "a close-packed step of Pd(100)", "note": "Its own record lists a doubt.", "PBEsol": -0.163, "r²SCAN+rVV10": -0.139, "RPBE": -0.183}, {"member": "an A step (with a square microfacet) of Pd(111)", "note": "Its own record lists a doubt.", "PBEsol": 0.327, "r²SCAN+rVV10": 0.307, "RPBE": 0.264}], "agreement": {"margin": 0.02, "all methods": {"on_each_member's_sign": {"agree": 3, "disagree": 0}, "on_each_pair's_order": {"agree": 3, "disagree": 0}}, "r²SCAN+rVV10 against PBEsol": {"on_each_member's_sign": {"agree": 3, "disagree": 0}, "on_each_pair's_order": {"agree": 3, "disagree": 0}, "mean_difference": -0.00533, "mean_absolute_difference_as_percent_of_the_mean_size": 9.6, "mean_absolute_difference_in_changes_between_members_as_percent_of_their_mean_size": 9.0}, "RPBE against PBEsol": {"on_each_member's_sign": {"agree": 3, "disagree": 0}, "on_each_pair's_order": {"agree": 3, "disagree": 0}, "mean_difference": -0.042, "mean_absolute_difference_as_percent_of_the_mean_size": 18.9, "mean_absolute_difference_in_changes_between_members_as_percent_of_their_mean_size": 8.8}}}, {"quantity": "energy at the step's foot, from the terrace, in eV", "methods_and_checks": ["Plane-wave PAW in the DFT code. Sites and paths were searched on a learned potential that was corrected to each member's first method, and were converged in every semilocal one, while any hybrid's values are single points. The steps lie only four to six rows apart, and wider terraces weren't tried. That, the slab's thinness and its k-mesh can each move a small value by a large part of itself. It is negative where the step's foot binds the adatom more strongly than the terrace does. It wasn't checked against measurements."], "members": [{"member": "a B step (with a triangular microfacet) of Pd(111)", "note": "Its own record lists a doubt.", "PBEsol": -0.875, "r²SCAN+rVV10": -0.877, "RPBE": -0.684}, {"member": "a close-packed step of Pd(100)", "note": "Its own record lists a doubt.", "PBEsol": -0.427, "r²SCAN+rVV10": -0.391, "RPBE": -0.309}, {"member": "an A step (with a square microfacet) of Pd(111)", "note": "Its own record lists a doubt.", "PBEsol": -0.92, "r²SCAN+rVV10": -0.895, "RPBE": -0.711}], "agreement": {"margin": 0.02, "all methods": {"on_each_member's_sign": {"agree": 3, "disagree": 0}, "on_each_pair's_order": {"agree": 2, "disagree": 0, "too_close_to_tell": 1}}, "r²SCAN+rVV10 against PBEsol": {"on_each_member's_sign": {"agree": 3, "disagree": 0}, "on_each_pair's_order": {"agree": 2, "disagree": 0, "too_close_to_tell": 1}, "mean_difference": 0.0197, "mean_absolute_difference_as_percent_of_the_mean_size": 2.8, "mean_absolute_difference_in_changes_between_members_as_percent_of_their_mean_size": 7.7}, "RPBE against PBEsol": {"on_each_member's_sign": {"agree": 3, "disagree": 0}, "on_each_pair's_order": {"agree": 3, "disagree": 0}, "mean_difference": 0.173, "mean_absolute_difference_as_percent_of_the_mean_size": 23.3, "mean_absolute_difference_in_changes_between_members_as_percent_of_their_mean_size": 18.5}}}, {"quantity": "adsorption energy at the step's foot, in eV", "methods_and_checks": ["Plane-wave PAW in the DFT code. Sites and paths were searched on a learned potential that was corrected to each member's first method, and were converged in every semilocal one, while any hybrid's values are single points. The steps lie only four to six rows apart, and wider terraces weren't tried. That, the slab's thinness and its k-mesh can each move a small value by a large part of itself. An adsorption energy is from the clean slab and the free atom, and is negative where the atom binds. Against 26 measured adsorption energies of metal atoms, nearly all on metals, r²SCAN+rVV10's median error is 26% (0.53 eV; always guessing the measured median gives 15%), and it binds too strongly in 21. That misses our mark of 10%."], "members": [{"member": "a B step (with a triangular microfacet) of Pd(111)", "note": "Its own record lists a doubt.", "PBEsol": -6.058, "r²SCAN+rVV10": -5.875, "RPBE": -4.844}, {"member": "a close-packed step of Pd(100)", "note": "Its own record lists a doubt.", "PBEsol": -6.124, "r²SCAN+rVV10": -5.949, "RPBE": -4.908}, {"member": "an A step (with a square microfacet) of Pd(111)", "note": "Its own record lists a doubt.", "PBEsol": -6.129, "r²SCAN+rVV10": -5.917, "RPBE": -4.898}], "agreement": {"margin": 0.02, "all methods": {"on_each_member's_sign": {"agree": 3, "disagree": 0}, "on_each_pair's_order": {"agree": 2, "disagree": 0, "too_close_to_tell": 1}}, "r²SCAN+rVV10 against PBEsol": {"on_each_member's_sign": {"agree": 3, "disagree": 0}, "on_each_pair's_order": {"agree": 2, "disagree": 0, "too_close_to_tell": 1}, "mean_difference": 0.19, "mean_absolute_difference_as_percent_of_the_mean_size": 3.1, "mean_absolute_difference_in_changes_between_members_as_percent_of_their_mean_size": 52.1}, "RPBE against PBEsol": {"on_each_member's_sign": {"agree": 3, "disagree": 0}, "on_each_pair's_order": {"agree": 2, "disagree": 0, "too_close_to_tell": 1}, "mean_difference": 1.22, "mean_absolute_difference_as_percent_of_the_mean_size": 20.0, "mean_absolute_difference_in_changes_between_members_as_percent_of_their_mean_size": 23.9}}}]}